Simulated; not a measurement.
{"formula": "Sr2ZrO4", "space_group": "Pbam", "property": "doping limits", "method": {"name": "r²SCAN supercells of the charged native defects, at one k-point, corrected for their size, and set against HSE06's band edges", "program": "VASP 6.6.1, with our DFT code for the band edges and the permittivity, and pydefect 0.10.1 for the correction", "known_error": "Where two crystals' limits differed by 0.75 eV or more, the one with the lower value had reached the higher measured carrier density in 26 of 26 p-type pairs, mostly against three oxides, and 36 of 47 n-type ones, and in wide gaps the limits can be too hopeful by 0.7 eV or more."}, "notes": ["The limits are from vacancies of Sr, Zr and O; interstitial Sr, Zr and O; the antisites O on Sr, O on Zr, Sr on O, Zr on O, Zr on Sr and Sr on Zr. Net charges are in brackets, with any spin. With its electrons paired, each is taken at its usual charges, or, if it has none, at growing charges of both signs, up to one that is too great for it, and beyond 4 only as far as its ions' full charges lead. Unpaired electrons are tried where one of those states has a level for them. A listed state needn't be the defect's stable one anywhere in the gap, and at a high charge may include carriers that the host traps beside it. The supercell has 84 atoms, and its images lie 11.8 Å apart. There, at one mean-value k-point, away from Γ, VASP relaxed 78 defect structures with PBEsol, and then, with r²SCAN, each defect's best at each charge that it held. A relaxation stops, often at its first step in the second functional, once it is predicted to gain under 4 meV more in the first or 8 meV in the second, and that gain is counted. One that runs out of steps may have up to 50 meV left. The size correction (after Kumagai and Oba) uses a static permittivity of 12 to 50 by axis.", "A limit is the Fermi level at which the first of these native defects costs nothing, and says nothing of whether a dopant dissolves or is shallow.", "The remaining notes are on the crystal's structure and ground state.", "The gap in r²SCAN is typically 20 to 30% too narrow, by our tests."], "caution": "Some of these results are doubtful; see the notes after them.", "structure": {"cell": {"a": 6.052, "b": 10.252, "c": 3.381}, "sites": [["Sr", "4g", 0.0669, 0.3204, 0], ["Zr", "2b", 0, 0, 0.5], ["O", "4g", 0.2146, 0.0458, 0], ["O", "4h", 0.1322, 0.8139, 0.5]], "relaxed_in": "r²SCAN", "starting_structure": "a calculated one from the Open Quantum Materials Database"}, "values": {"host_band_gap_eV": 5.11, "p_type_limit_above_valence_band_eV": 1.09, "n_type_limit_below_conduction_band_eV": 0.19, "growth_for_these_limits": "the best for each doping", "are_only_lower_bounds": true}, "ground_state": {"method": "r²SCAN", "program": "our DFT code", "energy_above_hull_meV_per_atom": 30, "magnetic_order": "none"}, "notes_on_the_results": {"notes": ["Aligned by the mean electrostatic potential, HSE06's valence-band top lies 0.75 eV below r²SCAN's, and its conduction-band bottom 0.30 eV above r²SCAN's, whose gap is 4.06 eV with the supercell's settings. HSE06 can make a gap this wide too narrow, and both limits too hopeful. In our tests the limits were up to 0.7 eV too hopeful in main-group oxides and nitrides, and the gaps fell shortest in salts, while those of titanates and a tantalate were about right. The chemical potentials are bounded by the crystal's competing phases, calculated in our DFT code with r²SCAN at 0 K, and by O₂ at 1000 K and 1 bar, with free energies from CODATA and the NIST-JANAF tables. Any lower form of its own formula is ignored. These energies put the crystal 30 meV per atom above its competing phases of other formulas, which is within the functional's error, so it is taken as level with them, which narrows the chemical potentials' range or fixes them.", "p-type limit: 1.09 eV, counted from the valence-band top into the gap. With the Fermi level there, Zr on Sr (2+) costs nothing. This is with chemical potentials, counted from the elements at 0 K, of −4.85 eV for Sr, −9.81 eV for Zr and −1.10 eV for O, in equilibrium with O₂ gas at 1000 K and 1 bar, solid SrO from the Materials Project and solid SrZrO₃ from the Materials Project.", "In that growth, with the Fermi level at the valence-band top, the formation energies, in the order in which the donors would pin it, are −2.18 eV for Zr on Sr (2+), −1.69 eV for the O vacancy (2+), −1.37 eV for Zr on O (6+), 0.28 eV for interstitial Zr (4+), 0.36 eV for Sr on O (4+), 0.67 eV for Zr on O (5+, spin 1/2), 0.57 eV for interstitial Sr (2+), 3.79 eV for Zr on O (4+), 3.52 eV for Sr on O (3+, spin 1/2), 3.85 eV for interstitial Zr (3+, spin 1/2), 1.45 eV for the O vacancy (+, spin 1/2), 7.33 eV for Zr on O (3+, spin 1/2), 2.84 eV for Zr on Sr (+, spin 1/2), 7.46 eV for Sr on O (2+), 11.40 eV for Zr on O (2+, spin 1), 5.91 eV for O on Zr (+, spin 1/2), 11.66 eV for Sr on O (+, spin 1/2) and 15.73 eV for Zr on O (+, spin 1/2). For a lower form of Zr on O (6+) there is only a rough estimate from PBEsol, by which it would pin the Fermi level later. Zr on Sr (2+) has 7 O at 2.15 to 3.07 Å, where Sr had 7 O at 2.49 to 2.95 Å.", "n-type limit: 0.19 eV, counted from the conduction-band bottom into the gap. With the Fermi level there, Sr on Zr (2−) costs nothing. By HSE06's edges that is too near the edge to tell whether n-type doping is hindered. This is with chemical potentials, counted from the elements at 0 K, of 0.00 eV for Sr, −0.11 eV for Zr and −5.95 eV for O, in equilibrium with elemental Sr, solid SrO from the Materials Project and solid SrZrO₃ from the Materials Project.", "In that growth, with the Fermi level at the conduction-band bottom, the formation energies, in the order in which the acceptors would pin it, are −0.39 eV for Sr on Zr (2−), 0.39 eV for interstitial O (2−), 0.46 eV for the Sr vacancy (2−), 1.18 eV for O on Sr (4−), 2.29 eV for the Zr vacancy (4−), 4.15 eV for O on Sr (3−, spin 1/2), 8.39 eV for O on Zr (4−), 8.48 eV for Zr on O (4−), 6.48 eV for Zr on O (3−, spin 1/2), 5.87 eV for Sr on O (2−, spin 1), 3.24 eV for Sr on Zr (−, spin 1/2), 6.78 eV for Zr on O (2−), 3.42 eV for interstitial O (−, spin 1/2), 7.12 eV for O on Sr (2−), 11.12 eV for O on Zr (3−, spin 1/2), 14.26 eV for O on Zr (2−), 10.88 eV for O on Sr (−, spin 1/2) and 17.42 eV for O on Zr (−, spin 1/2). Where a defect costs more at a greater charge, by these energies it never takes that charge with the Fermi level in the gap. For the Zr vacancy (3−) and O on Zr (6−) there is only a rough estimate from PBEsol, by which each would pin the Fermi level later. Sr on Zr (2−) has 6 O at 2.37 to 2.52 Å, where Zr had 6 O at 2.07 to 2.18 Å.", "O on Sr (2+), O on Sr (+) and O on Zr (2+) are left out, since each doesn't hold that charge here, and takes electrons from the valence band or from distant atoms. Sr on O (4−), Sr on O (−), Sr on O (3−) and Zr on O (−) are left out, since each doesn't hold that charge here, and gives electrons to the conduction band or to distant atoms. Whether a defect holds a charge was tested only in PBEsol or r²SCAN, so a state that is left out might be held with the Fermi level between r²SCAN's band edge and HSE06's. The n-type limit lies beyond r²SCAN's own band edge, so such a state could pin the Fermi level sooner. One of the runs for each of O on Sr (4−) and O on Zr (2−) gave no usable energy, so a cheaper form may have been missed. A hole or an electron in a wide orbital that is made of a band's own states is taken to move with that band's edge from r²SCAN to HSE06. The formation energies above include that change, which is 0.30 eV for Zr on Sr (+, spin 1/2), 0.30 eV for Sr on O (2−, spin 1), 1.20 eV for Zr on O (2−) and 1.80 eV for Zr on O (4−).", "A self-trapped electron in the perfect crystal, which isn't counted here, costs nothing with the Fermi level 0.30 eV below the conduction-band bottom, so by this method it pins the Fermi level there first.", "The remaining notes are on the crystal's structure and ground state.", "Another structure of this formula, one built by analogy in space group P4_2/ncm, lies 15 meV per atom below the crystal."]}, "run_times": {"this_property": ["Our DFT code, r²SCAN single point (14 atoms, 48 k-points): 11 s on 4 vCPUs (AMD EPYC).", "Our DFT code, HSE06 single point with band energies (14 atoms, 30 k-points, bands at 3 k-points): 43 s on 16 vCPUs (AMD EPYC).", "Our DFT code, r²SCAN single point with band energies (14 atoms, 135 k-points, bands at 4 k-points): 17 s on 4 vCPUs (AMD EPYC).", "Our DFT code, r²SCAN DFPT Γ-point phonons, permittivity and Born charges with their ground state (14 atoms, 48 k-points, further k-points of its own for the field's response): 21 s on 16 vCPUs (AMD EPYC).", "pydefect, finite-size charge corrections, 115 runs: 1 to 4 s each on 4 vCPUs, summing to 5.8 min.", "Its runs, timed or not, include those on the perfect crystal, and any on an element, but not those behind its hull of competing phases."]}}